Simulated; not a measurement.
{"formula": "C12H20MgN2", "space_group": "P-1", "property": "orbital make-up of the electronic states", "method": {"name": "r²SCAN+rVV10, with Löwdin's projections of the states", "program": "our DFT code", "known_error": "In our tests on 61 crystals, our DFT code and VASP agreed within 0.05 eV on a centre and 1 point on a share nine times in ten, but another choice of orbitals often changes a share by 10 to 60% of itself, and typically moves a centre by 0.1 eV, or by 0.3 for an early metal's d and 0.7 for a metal's p."}, "notes": ["Our DFT code projects the states on free atoms' orbitals, made orthogonal by Löwdin's method, and our own script averages over energy, so counts and shares are approximate.", "A shell's centre is the mean energy of the middle 80% of its filled states, over all its element's atoms, and its marks are the means around their 10% and 90% points. Its count includes its share of the bonds, so a formally empty shell has one too.", "What a shell has below the lowest energy that is counted, as in the 2s bands of N, O and F, is left out, so its count can be short.", "Energies are from the valence-band top, and states are counted down to −12 eV. A shell may have gaps between its marks, so its centre is a mean and needn't be a level. Weight in a distant band can pull a mark far out, and the centre too.", "The shares of the highest filled and the lowest empty state are means over any states that are degenerate with them. Those within 0.3 eV can differ, since a flatter band nearby can outweigh that state.", "The rest of the states lies in shells that aren't named, such as most elements' outer s, or in no orbital, as between the atoms. Most metals' empty p shells aren't projected on, so their neighbours' counts and shares take in part of that weight."], "caution": "The crystal's structure or ground state is in some doubt; see the notes after the results.", "structure": {"cell": {"a": 8.403, "b": 8.74, "c": 9.28, "alpha": 88.78, "beta": 83.84, "gamma": 64.6}, "sites": [["N", "2i", 0.1282, 0.0398, 0.0919], ["N", "2i", 0.3239, 0.838, 0.8461], ["H", "2i", 0.0184, 0.7936, 0.453], ["H", "2i", 0.0412, 0.7609, 0.7587], ["H", "2i", 0.0776, 0.5817, 0.0206], ["H", "2i", 0.0811, 0.4744, 0.6676], ["H", "2i", 0.1628, 0.5784, 0.412], ["H", "2i", 0.1827, 0.4495, 0.1606], ["H", "2i", 0.215, 0.7414, 0.3357], ["H", "2i", 0.2081, 0.357, 0.8055], ["H", "2i", 0.2371, 0.2622, 0.6321], ["H", "2i", 0.2554, 0.602, 0.0908], ["H", "2i", 0.2431, 0.1539, 0.3878], ["H", "2i", 0.2478, 0.8713, 0.567], ["H", "2i", 0.284, 0.5905, 0.6821], ["H", "2i", 0.4047, 0.9517, 0.5905], ["H", "2i", 0.4365, 0.5025, 0.8124], ["H", "2i", 0.4267, 0.2991, 0.2669], ["H", "2i", 0.4685, 0.762, 0.4881], ["H", "2i", 0.5137, 0.8955, 0.2304], ["H", "2i", 0.4594, 0.2566, 0.0346], ["H", "2i", 0.513, 0.4857, 0.626], ["Mg", "2i", 0.0766, 0.0531, 0.8676], ["C", "2i", 0.007, 0.709, 0.2355], ["C", "2i", 0.0904, 0.1396, 0.2142], ["C", "2i", 0.1056, 0.7063, 0.3652], ["C", "2i", 0.137, 0.5802, 0.1205], ["C", "2i", 0.1379, 0.3474, 0.7156], ["C", "2i", 0.2384, 0.0949, 0.2884], ["C", "2i", 0.3076, 0.9301, 0.0883], ["C", "2i", 0.3774, 0.9612, 0.2081], ["C", "2i", 0.3861, 0.8358, 0.5837], ["C", "2i", 0.3999, 0.8272, 0.9627], ["C", "2i", 0.4147, 0.5687, 0.7101], ["C", "2i", 0.4345, 0.7334, 0.7198]], "relaxed_in": "r²SCAN+rVV10", "starting_structure": "a measured one from the Crystallography Open Database"}, "values": {"filled_shells": {"N 2p": {"electrons_per_atom": 3.7, "centre_eV": -5.33, "lower_mark_eV": -9.6, "upper_mark_eV": -2.3}, "H 1s": {"electrons_per_atom": 0.7, "centre_eV": -5.76, "lower_mark_eV": -9.4, "upper_mark_eV": -3.4}, "C 2p": {"electrons_per_atom": 2.9, "centre_eV": -5.5, "lower_mark_eV": -9.0, "upper_mark_eV": -2.3}}, "shares_within_0.3_eV_of_the_valence_band_top_percent": {"C 2p": 62, "H 1s": 19, "N 2p": 2, "the rest": 17}, "shares_within_0.3_eV_of_the_conduction_band_bottom_percent": {"C 2p": 62, "N 2p": 30, "H 1s": 2, "the rest": 6}, "shares_of_the_highest_filled_state_percent": {"C 2p": 63, "H 1s": 18, "N 2p": 2, "the rest": 16}, "shares_of_the_lowest_empty_state_percent": {"C 2p": 59, "N 2p": 33, "H 1s": 2, "the rest": 6}}, "ground_state": {"method": "r²SCAN+rVV10", "program": "our DFT code", "energy_above_hull_meV_per_atom": 148, "magnetic_order": "none"}, "notes_on_the_results": {"notes": ["The remaining notes are on the crystal's structure and ground state.", "Its volume ends 6% smaller than in the measured structure from which it began. The calculation leaves out thermal and zero-point expansion.", "In our tests on crystals of molecules, so narrow a gap in r²SCAN+rVV10 was typically 25 to 40% narrower than HSE06's, which may itself be too narrow."]}, "run_times": {"this_property": ["Our DFT code, r²SCAN+rVV10 single point with density of states (70 atoms, 48 k-points, 336-point k-mesh for the density of states): 2.3 min on 16 vCPUs (AMD EPYC)."]}}